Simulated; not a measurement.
{"step": "CH3CH2OH* + Cl* → CH3CH2O* + HCl*", "face": "Rh(111)", "about": "Part of a network of reactions for the thermal atomic layer deposition of Rh on itself. The slab was cut from the crystal at rev-vdW-DF2's lattice (a = 3.811 Å), and is 6.6 Å thick, with its lowest 50% of atoms held. In rev-vdW-DF2's tests of this slab with Cl, CO and an adatom, a finer k-mesh than the energies' moved an energy of adsorption by up to 0.01 eV (0.6%), a wider cell (where the site was the same) by 0.04 eV (2.1%), and more held layers by 0.06 eV (3.0%), where the percentages are of those energies' mean size. The clean slab has no moment in rev-vdW-DF2, but r²SCAN+rVV10 has a magnetic state that is 3 meV an atom lower, which isn't used.", "method": "Plane-wave PAW DFT in our DFT code. rev-vdW-DF2 made the structures and vibrations, from starts that learned potentials proposed, and r²SCAN+rVV10, optB88-vdW and RPBE are single points on those structures. optB88-vdW is close kin to rev-vdW-DF2, so their agreement shows little, and RPBE has no dispersion, so it binds large fragments too weakly. A star marks what is adsorbed. Each fragment is alone in its cell on a clean face, where a film that grows is crowded and rough. Energies are electronic, with no zero-point energy unless they say so. The slab is Rh64, with its lowest 32 atoms held, in a cell of 1.01 nm² by 25 Å, with a dipole correction. Its k-mesh is 2×2 shifted for structures and 3×3 shifted for energies, which are extrapolated from a Gaussian smearing of 0.2 eV. Each energy had a search for lower electronic states. rev-vdW-DF2's also tested for a magnet, and the other methods have spin only where it found one. Wavenumbers are with the slab held still, so by the reduced mass the stretch of a bond to one of its atoms is too low, by up to about half where that atom is much the lighter. Reactants and products are each at their lowest found, and apart, from runs that aren't among those timed here. Atoms count as bonded within 1.22 times the sum of their covalent radii plus 0.1 Å, and hollows of different stacking aren't told apart.", "search": "The learned potential PET-MAD began 18 scans and 40 guesses with the bonds half made, and refined the lowest, which it also tried at 24 other places. Another learned potential climbed from 32 copies of the lowest tops. DFT tried 2 of the lowest paths, and a lower one may exist. Moves between sites and conformers are taken to be faster than the step. One calculator jumped between all these structures, which is the likely cause of any warning on its trajectory's energy.", "known_errors": ["Against 15 barriers of small molecules on Ru, Rh, Ir and NiAl, derived from measurements (three are those of functionals that match molecular beams, one of them RPBE), the mean absolute error was 0.41 eV (46% of the mean size) in rev-vdW-DF2, 0.50 (55%) in r²SCAN+rVV10, 0.35 (39%) in optB88-vdW and 0.16 (18%) in RPBE. On average rev-vdW-DF2 put the 7 from the gas 0.56 eV (77%) too low, the 5 splittings on the surface 0.29 eV (31%) too low and the 3 recombinations 0.28 eV (22%) too high. In rev-vdW-DF2, 29 differences between them of over 0.2 eV (0.87 on average) were 58% off, and 86% had the right sign. So rev-vdW-DF2 missed our pass mark (0.2 eV and 25%, with differences under 50% off and 85% right in sign). RPBE met it. Trends between faces are barely tested. No measured case had a halogen, a precursor or a large ligand, or was on Mo or a silicide.", "A random 162 steps were searched again on PET-MAD alone, about three times as hard and from another seed. In rev-vdW-DF2 its top was over 0.1 eV lower (about 14% of a typical barrier) in 24, and that much higher in 11. Only 10 of the lower ones were converged saddles that lead to the products, and those were at most 0.5 eV lower.", "As a test of the program alone, VASP made r²SCAN+rVV10 single points on the same structures for 1099 steps of smaller fragments without spin. Its barriers differed from our DFT code's by a mean 0.004 eV (0.6% of their mean size), and by at most 0.03."], "outcome": "The top is a saddle that was converged on DFT's forces, with a negative curvature along its mode. DFT relaxations from its two sides gave the structures before and after it. Those could stop at 0.05 eV/Å, so either may be a shelf and no true minimum.", "reaction_energy_eV": {"rev-vdW-DF2": 1.28, "r²SCAN+rVV10": 1.39, "optB88-vdW": 1.24, "RPBE": 1.26, "range": "0.15 eV, 12% of their mean size (0.15 eV without RPBE)", "signs": "agree"}, "in_rev-vdW-DF2": {"apart": {"CH3CH2OH*": "O to 1 Rh", "Cl*": "Cl to 3 Rh", "CH3CH2O*": "O to 3 Rh", "HCl*": "Cl to 1 Rh"}, "along_the_path": {"before": {"eV_against_the_top_on_the_structures_mesh": -1.81, "parting_O8–H9_Å": 0.98, "forming_H9–Cl10_Å": 2.36, "bonded": "O to 1 Rh; Cl to 3 Rh"}, "top": {"eV_against_the_top_on_the_structures_mesh": 0.0, "parting_O8–H9_Å": 2.78, "forming_H9–Cl10_Å": 1.32, "bonded": "O to 1 Rh"}, "after": {"eV_against_the_top_on_the_structures_mesh": -0.3, "parting_O8–H9_Å": 4.42, "forming_H9–Cl10_Å": 1.34, "bonded": "O to 2 Rh"}}, "at_the_top": {"bonds_to_the_slab_Å": {"O8–Rh(s)": [1.97]}, "own_bonds_Å": {"C1–C5": 1.52, "C5–H7": 1.16, "C5–O8": 1.39, "H9–Cl10": 1.32}, "bader_charge_e": -0.4, "bader_charges_e": {"C1": 0.01, "C5": 0.55, "O8": -0.94, "Cl10": -0.32}, "work_function_eV": {"clean": 5.43, "with_it": 5.24}, "d_band_centre_of_the_bonded_atoms_when_clean_eV": -1.77, "largest_move_of_a_slab_atom_Å": 0.09, "structure_Å": "C1 0.00 0.00 3.14; H2 0.69 0.68 3.67; H3 0.55 -0.43 2.27; H4 -0.27 -0.84 3.80; C5 -1.24 0.73 2.68; H6 -1.76 1.23 3.52; H7 -0.92 1.62 2.00; O8 -2.17 -0.08 2.03; H9 -2.04 -2.85 2.18; Cl10 -1.89 -3.53 3.30; Rh(s) -2.02 -0.41 0.09"}}, "run_times": ["a search for a fragment's poses with the learned potential PET-MAD (73 atoms): 533 s on 16 vCPUs (AMD EPYC).", "a search for a step's saddles with the learned potential PET-MAD (74 atoms): 2,806 s on 16 vCPUs (AMD EPYC).", "rev-vdW-DF2 search for a saddle and its ends in our DFT code, with the learned potential PET-MAD choosing the steps, 2 runs (74 atoms): 853 to 5,101 s each on 16 vCPUs (AMD EPYC).", "rev-vdW-DF2 relaxation of a slab in our DFT code (64 atoms): 27 s on 16 vCPUs (AMD EPYC).", "rev-vdW-DF2 single point on a slab in our DFT code, with a search for lower electronic states, 3 runs (64 to 74 atoms): 18 to 438 s each on 16 vCPUs (AMD EPYC).", "r²SCAN+rVV10 single point on a slab in our DFT code, with a search for lower electronic states, 2 runs (64 to 74 atoms): 101 to 222 s each on 16 vCPUs (AMD EPYC).", "optB88-vdW single point on a slab in our DFT code, with a search for lower electronic states, 2 runs (64 to 74 atoms): 40 to 86 s each on 16 vCPUs (AMD EPYC).", "RPBE single point on a slab in our DFT code, with a search for lower electronic states, 2 runs (64 to 74 atoms): 29 to 74 s each on 16 vCPUs (AMD EPYC).", "searches for saddles and their ends with a learned potential, and not DFT (74 atoms): 16 s on one shared H100.", "rev-vdW-DF2 force constants of an adsorbate by finite differences in our DFT code, 2 runs (74 atoms): 568 to 743 s each on 16 vCPUs (AMD EPYC)."]}